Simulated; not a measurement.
{"formula": "Nb2Ga5", "space_group": "P4/mbm", "property": "Bader charges", "method": {"name": "r²SCAN, with Bader's analysis of the density", "program": "our DFT code", "known_error": "In our tests on over 100 crystals, our DFT code's and VASP's mean charges of an element differed by 0.01 e in the median, and by about 0.3 e at most, in perchlorates, where our DFT code's match a calculation with all the electrons."}, "notes": ["A Bader charge is not an oxidation state: in a salt it's usually smaller, and in an alloy it also counts how the atoms share the space.", "Our own script averages the atoms' charges, and gives any maximum of the density on a bond between two like atoms of a non-metal or metalloid to those atoms.", "Electrons between the atoms, as in an electride, count as an atom's unless the density has a maximum there."], "structure": {"cell": {"a": 9.219, "c": 2.804}, "sites": [["Nb", "4g", 0.1811, 0.6811, 0], ["Ga", "2c", 0, 0.5, 0.5], ["Ga", "8j", 0.0592, 0.2076, 0.5]], "relaxed_in": "r²SCAN", "starting_structure": "a calculated one, made by putting other elements into a structure from the Materials Project or the Crystallography Open Database and relaxing it with the learned potential PET-OMat"}, "values": {"mean_charges_e": {"Nb": 0.73, "Ga": -0.29}, "mean_basin_volumes_Å3": {"Nb": 15.3, "Ga": 17.7}}, "ground_state": {"method": "r²SCAN", "program": "our DFT code", "energy_above_hull_meV_per_atom": 51, "magnetic_order": "none"}, "run_times": {"this_property": ["Our DFT code, r²SCAN single point with Bader charges (14 atoms, 352 k-points): 38 s on 4 vCPUs (AMD EPYC)."]}}